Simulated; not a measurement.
{"material": "amorphous Be₀.₈La₀.₂O₀.₆₇N₀.₂₉ on 4H-SiC", "family": "amorphous insulators on GaN and silicon carbide", "design": {"channel": "4H-SiC", "host": "Be", "guest": "La", "share": 0.2, "nitrogen": 0.3}, "what": "one periodic stack of amorphous Be₀.₈La₀.₂O₀.₆₇N₀.₂₉ and 4H-SiC(0001), with two interfaces", "formula": "Be52La13C120H24N21O52Si120", "method": "Quenched from the melt with the learned potential PET-MAD, and partly relaxed in r²SCAN with the channel's inner planes held. The barriers use this stack's line-up, HSE06 edges for the channel, and dielectric-dependent PBE0 edges for the vibrating glass. The channel is two mirrored halves, whose backs are capped with hydrogen and face each other across a gap.", "check_against_measurements": {"summary": "Barriers for holes were compared with 18 photoemission values from three groups, mostly of simple oxides on GaN. A change of insulator within one group's values was 0.63 eV off, against 1.03 eV for predicting no change, but among the metal oxides alone it was hardly better than predicting no change. Barriers for electrons failed the same check (1.6 eV off, no better than no change), and oxynitrides, the interface's own dipole and the other properties are unchecked.", "properties": {"barrier for holes": {"bar": "missed, with an error in a change of 0.63 eV, where 0.5 was allowed and predicting no change gives 1.03", "least_change_taken_as_resolved": "0.65 eV"}}, "failed": {"barrier for electrons": "an error in a change of 1.63 eV, against a bar of 0.50 and 1.60 for predicting no change"}}, "known_limit": "Against 12 measured cases on GaN and SiC, ten of this method's conduction edges were within about 0.8 eV, as often high as low. MgO's was about 3 eV too low, and that of an oxide of Al and Ti 1.5 eV too high. So a change in the barrier for electrons between insulators was no better than predicting none.", "caveats": ["By our own rule, a cell is partly crystallised if its cations' strongest Bragg peak is over half a perfect crystal's. Glassy ones have 0.15 to 0.4 of it, and some lie between.", "The hybrid's gaps of these glasses can miss those of real films by about 2 eV either way. Silica's is 9.9 eV against a measured 8.9 (Afanas'ev and Stesmans, 2000), and MgO's barriers on GaN are 2.3 eV for holes and 0.1 for electrons, against a measured 1.2 and 2.8 (Supardan and colleagues, 2019)."], "quench_ps": 14.1, "partly_crystallised": false, "strongest_bragg_peak_of_the_cations": 0.193, "barriers_ev": {"electrons": 0.535, "holes": 1.46}, "r2scan_gap_at_one_k_point_ev": 2.168, "largest_force_left_ev_angstrom": 0.072, "structure_from_learned_potential": {"lattice_angstrom": [[9.228, 5.328, 0.0], [-9.228, 5.328, 0.0], [0.0, 0.0, 44.812]], "sites_fractional": [["Si", 0.9992, 0.5019, 0.6121], ["Si", 0.1714, 0.8385, 0.6102], ["Si", 0.0065, 0.0029, 0.6128], ["Si", 0.1647, 0.3341, 0.6126], ["Si", 0.3324, 0.6659, 0.6102], ["Si", 0.34, 0.1711, 0.6121], ["Si", 0.5019, 0.4984, 0.6094], ["Si", 0.6631, 0.8318, 0.6127], ["Si", 0.499, 0.0002, 0.6125], ["Si", 0.6696, 0.3314, 0.6111], ["Si", 0.832, 0.6654, 0.6107], ["Si", 0.8339, 0.1668, 0.6105], ["C", 0.1666, 0.6681, 0.5975], ["C", 0.3361, 0.0034, 0.597], ["C", 0.1701, 0.1692, 0.5982], ["C", 0.3335, 0.4988, 0.5975], ["C", 0.4988, 0.8335, 0.5974], ["C", 0.5043, 0.3335, 0.5968], ["C", 0.6668, 0.668, 0.5973], ["C", 0.8354, 0.9982, 0.599], ["C", 0.6666, 0.1643, 0.5973], ["C", 0.8333, 0.5, 0.5972], ["C", 0.0008, 0.8336, 0.5982], ["C", 0.9994, 0.3344, 0.5972], ["Si", 0.1666, 0.6669, 0.5553], ["Si", 0.3341, 0.0008, 0.5553], ["Si", 0.1671, 0.1672, 0.5559], ["Si", 0.333, 0.4994, 0.5553], ["Si", 0.4998, 0.8336, 0.5555], ["Si", 0.5006, 0.3329, 0.555], ["Si", 0.6666, 0.6672, 0.5552], ["Si", 0.8339, 0.9996, 0.5559], ["Si", 0.6664, 0.166, 0.5553], ["Si", 0.8332, 0.4996, 0.5553], ["Si", 0.0001, 0.8337, 0.5555], ["Si", 0.9997, 0.3334, 0.5554], ["C", 0.1667, 0.5, 0.5414], ["C", 0.3333, 0.8333, 0.5414], ["C", 0.1667, 1.0, 0.5414], ["C", 0.3333, 0.3333, 0.5414], ["C", 0.5, 0.6667, 0.5414], ["C", 0.5, 0.1667, 0.5414], ["C", 0.6667, 0.5, 0.5414], ["C", 0.8333, 0.8333, 0.5414], ["C", 0.6667, 1.0, 0.5414], ["C", 0.8333, 0.3333, 0.5414], ["C", 0.0, 0.6667, 0.5414], ["C", 0.0, 0.1667, 0.5414], ["Si", 0.1667, 0.5, 0.4992], ["Si", 0.3333, 0.8333, 0.4992], ["Si", 0.1667, 1.0, 0.4992], ["Si", 0.3333, 0.3333, 0.4992], ["Si", 0.5, 0.6667, 0.4992], ["Si", 0.5, 0.1667, 0.4992], ["Si", 0.6667, 0.5, 0.4992], ["Si", 0.8333, 0.8333, 0.4992], ["Si", 0.6667, 1.0, 0.4992], ["Si", 0.8333, 0.3333, 0.4992], ["Si", 0.0, 0.6667, 0.4992], ["Si", 0.0, 0.1667, 0.4992], ["C", 0.1667, 0.6667, 0.4851], ["C", 0.3333, 0.0, 0.4851], ["C", 0.1667, 0.1667, 0.4851], ["C", 0.3333, 0.5, 0.4851], ["C", 0.5, 0.8333, 0.4851], ["C", 0.5, 0.3333, 0.4851], ["C", 0.6667, 0.6667, 0.4851], ["C", 0.8333, 0.0, 0.4851], ["C", 0.6667, 0.1667, 0.4851], ["C", 0.8333, 0.5, 0.4851], ["C", 0.0, 0.8333, 0.4851], ["C", 0.0, 0.3333, 0.4851], ["Si", 0.1667, 0.6667, 0.443], ["Si", 0.3333, 0.0, 0.443], ["Si", 0.1667, 0.1667, 0.443], ["Si", 0.3333, 0.5, 0.443], ["Si", 0.5, 0.8333, 0.443], ["Si", 0.5, 0.3333, 0.443], ["Si", 0.6667, 0.6667, 0.443], ["Si", 0.8333, 0.0, 0.443], ["Si", 0.6667, 0.1667, 0.443], ["Si", 0.8333, 0.5, 0.443], ["Si", 0.0, 0.8333, 0.443], ["Si", 0.0, 0.3333, 0.443], ["C", 1.0, 0.5, 0.429], ["C", 0.1667, 0.8333, 0.429], ["C", 0.0, 0.0, 0.429], ["C", 0.1667, 0.3333, 0.429], ["C", 0.3333, 0.6667, 0.429], ["C", 0.3333, 0.1667, 0.429], ["C", 0.5, 0.5, 0.429], ["C", 0.6667, 0.8333, 0.429], ["C", 0.5, 1.0, 0.429], ["C", 0.6667, 0.3333, 0.429], ["C", 0.8333, 0.6667, 0.429], ["C", 0.8333, 0.1667, 0.429], ["Si", 1.0, 0.5, 0.3868], ["Si", 0.1667, 0.8333, 0.3868], ["Si", 0.0, 0.0, 0.3868], ["Si", 0.1667, 0.3333, 0.3868], ["Si", 0.3333, 0.6667, 0.3868], ["Si", 0.3333, 0.1667, 0.3868], ["Si", 0.5, 0.5, 0.3868], ["Si", 0.6667, 0.8333, 0.3868], ["Si", 0.5, 1.0, 0.3868], ["Si", 0.6667, 0.3333, 0.3868], ["Si", 0.8333, 0.6667, 0.3868], ["Si", 0.8333, 0.1667, 0.3868], ["C", 0.1667, 0.6667, 0.3727], ["C", 0.3333, 0.0, 0.3727], ["C", 0.1667, 0.1667, 0.3727], ["C", 0.3333, 0.5, 0.3727], ["C", 0.5, 0.8333, 0.3727], ["C", 0.5, 0.3333, 0.3727], ["C", 0.6667, 0.6667, 0.3727], ["C", 0.8333, 0.0, 0.3727], ["C", 0.6667, 0.1667, 0.3727], ["C", 0.8333, 0.5, 0.3727], ["C", 0.0, 0.8333, 0.3727], ["C", 0.0, 0.3333, 0.3727], ["H", 0.1667, 0.6667, 0.3488], ["H", 0.3333, 0.0, 0.3488], ["H", 0.1667, 0.1667, 0.3488], ["H", 0.3333, 0.5, 0.3488], ["H", 0.5, 0.8333, 0.3488], ["H", 0.5, 0.3333, 0.3488], ["H", 0.6667, 0.6667, 0.3488], ["H", 0.8333, 0.0, 0.3488], ["H", 0.6667, 0.1667, 0.3488], ["H", 0.8333, 0.5, 0.3488], ["H", 0.0, 0.8333, 0.3488], ["H", 0.0, 0.3333, 0.3488], ["Si", 0.0022, 0.506, 0.0], ["Si", 0.1673, 0.8372, 0.9998], ["Si", 0.0018, 0.9996, 0.0001], ["Si", 0.1619, 0.3347, 0.9967], ["Si", 0.3298, 0.6645, 0.9976], ["Si", 0.3402, 0.1668, 0.0016], ["Si", 0.5021, 0.4966, 0.9969], ["Si", 0.6572, 0.8219, 0.001], ["Si", 0.501, 0.9995, 0.0015], ["Si", 0.6695, 0.3339, 0.9987], ["Si", 0.8367, 0.6704, 0.0008], ["Si", 0.8301, 0.1703, 0.0005], ["C", 0.1683, 0.6698, 0.014], ["C", 0.334, 0.999, 0.0153], ["C", 0.1689, 0.1691, 0.0124], ["C", 0.3331, 0.4983, 0.0116], ["C", 0.4959, 0.8295, 0.0141], ["C", 0.503, 0.3345, 0.0141], ["C", 0.6658, 0.6623, 0.0143], ["C", 0.8304, 0.9984, 0.0135], ["C", 0.6658, 0.1674, 0.0149], ["C", 0.8343, 0.5021, 0.0137], ["C", 0.0016, 0.8351, 0.0149], ["C", 0.999, 0.3357, 0.0136], ["Si", 0.1674, 0.6673, 0.0559], ["Si", 0.3333, 0.9996, 0.0567], ["Si", 0.1672, 0.1678, 0.0555], ["Si", 0.3333, 0.4995, 0.0547], ["Si", 0.4987, 0.8321, 0.0561], ["Si", 0.5008, 0.3342, 0.0559], ["Si", 0.666, 0.6653, 0.0562], ["Si", 0.8326, 0.9996, 0.0559], ["Si", 0.6665, 0.1671, 0.0565], ["Si", 0.8333, 0.5002, 0.056], ["Si", 0.0004, 0.8336, 0.0565], ["Si", 0.0003, 0.3342, 0.0558], ["C", 0.1667, 0.5, 0.0701], ["C", 0.3333, 0.8333, 0.0701], ["C", 0.1667, 1.0, 0.0701], ["C", 0.3333, 0.3333, 0.0701], ["C", 0.5, 0.6667, 0.0701], ["C", 0.5, 0.1667, 0.0701], ["C", 0.6667, 0.5, 0.0701], ["C", 0.8333, 0.8333, 0.0701], ["C", 0.6667, 1.0, 0.0701], ["C", 0.8333, 0.3333, 0.0701], ["C", 0.0, 0.6667, 0.0701], ["C", 0.0, 0.1667, 0.0701], ["Si", 0.1667, 0.5, 0.1124], ["Si", 0.3333, 0.8333, 0.1124], ["Si", 0.1667, 1.0, 0.1124], ["Si", 0.3333, 0.3333, 0.1124], ["Si", 0.5, 0.6667, 0.1124], ["Si", 0.5, 0.1667, 0.1124], ["Si", 0.6667, 0.5, 0.1124], ["Si", 0.8333, 0.8333, 0.1124], ["Si", 0.6667, 1.0, 0.1124], ["Si", 0.8333, 0.3333, 0.1124], ["Si", 0.0, 0.6667, 0.1124], ["Si", 0.0, 0.1667, 0.1124], ["C", 0.1667, 0.6667, 0.1264], ["C", 0.3333, 0.0, 0.1264], ["C", 0.1667, 0.1667, 0.1264], ["C", 0.3333, 0.5, 0.1264], ["C", 0.5, 0.8333, 0.1264], ["C", 0.5, 0.3333, 0.1264], ["C", 0.6667, 0.6667, 0.1264], ["C", 0.8333, 0.0, 0.1264], ["C", 0.6667, 0.1667, 0.1264], ["C", 0.8333, 0.5, 0.1264], ["C", 0.0, 0.8333, 0.1264], ["C", 0.0, 0.3333, 0.1264], ["Si", 0.1667, 0.6667, 0.1686], ["Si", 0.3333, 0.0, 0.1686], ["Si", 0.1667, 0.1667, 0.1686], ["Si", 0.3333, 0.5, 0.1686], ["Si", 0.5, 0.8333, 0.1686], ["Si", 0.5, 0.3333, 0.1686], ["Si", 0.6667, 0.6667, 0.1686], ["Si", 0.8333, 0.0, 0.1686], ["Si", 0.6667, 0.1667, 0.1686], ["Si", 0.8333, 0.5, 0.1686], ["Si", 0.0, 0.8333, 0.1686], ["Si", 0.0, 0.3333, 0.1686], ["C", 1.0, 0.5, 0.1825], ["C", 0.1667, 0.8333, 0.1825], ["C", 0.0, 0.0, 0.1825], ["C", 0.1667, 0.3333, 0.1825], ["C", 0.3333, 0.6667, 0.1825], ["C", 0.3333, 0.1667, 0.1825], ["C", 0.5, 0.5, 0.1825], ["C", 0.6667, 0.8333, 0.1825], ["C", 0.5, 1.0, 0.1825], ["C", 0.6667, 0.3333, 0.1825], ["C", 0.8333, 0.6667, 0.1825], ["C", 0.8333, 0.1667, 0.1825], ["Si", 1.0, 0.5, 0.2247], ["Si", 0.1667, 0.8333, 0.2247], ["Si", 0.0, 0.0, 0.2247], ["Si", 0.1667, 0.3333, 0.2247], ["Si", 0.3333, 0.6667, 0.2247], ["Si", 0.3333, 0.1667, 0.2247], ["Si", 0.5, 0.5, 0.2247], ["Si", 0.6667, 0.8333, 0.2247], ["Si", 0.5, 1.0, 0.2247], ["Si", 0.6667, 0.3333, 0.2247], ["Si", 0.8333, 0.6667, 0.2247], ["Si", 0.8333, 0.1667, 0.2247], ["C", 0.1667, 0.6667, 0.2388], ["C", 0.3333, 0.0, 0.2388], ["C", 0.1667, 0.1667, 0.2388], ["C", 0.3333, 0.5, 0.2388], ["C", 0.5, 0.8333, 0.2388], ["C", 0.5, 0.3333, 0.2388], ["C", 0.6667, 0.6667, 0.2388], ["C", 0.8333, 0.0, 0.2388], ["C", 0.6667, 0.1667, 0.2388], ["C", 0.8333, 0.5, 0.2388], ["C", 0.0, 0.8333, 0.2388], ["C", 0.0, 0.3333, 0.2388], ["H", 0.1667, 0.6667, 0.2627], ["H", 0.3333, 0.0, 0.2627], ["H", 0.1667, 0.1667, 0.2627], ["H", 0.3333, 0.5, 0.2627], ["H", 0.5, 0.8333, 0.2627], ["H", 0.5, 0.3333, 0.2627], ["H", 0.6667, 0.6667, 0.2627], ["H", 0.8333, 0.0, 0.2627], ["H", 0.6667, 0.1667, 0.2627], ["H", 0.8333, 0.5, 0.2627], ["H", 0.0, 0.8333, 0.2627], ["H", 0.0, 0.3333, 0.2627], ["Be", 0.0454, 0.9698, 0.8759], ["Be", 0.1534, 0.5006, 0.6612], ["O", 0.5362, 0.1842, 0.7006], ["Be", 0.0198, 0.0242, 0.6879], ["N", 0.323, 0.6142, 0.7518], ["N", 0.4988, 0.0041, 0.6515], ["Be", 0.3927, 0.8341, 0.822], ["Be", 0.3886, 0.3387, 0.6632], ["O", 0.7936, 0.6755, 0.8296], ["O", 0.9332, 0.3153, 0.9132], ["O", 0.1135, 0.6852, 0.9154], ["O", 0.0357, 0.0119, 0.6496], ["O", 0.2802, 0.6693, 0.8081], ["Be", 0.7816, 0.2206, 0.8961], ["Be", 0.6794, 0.6614, 0.9513], ["La", 0.0836, 0.3197, 0.8728], ["Be", 0.2395, 0.6713, 0.7746], ["Be", 0.4937, 0.7789, 0.9458], ["N", 0.6721, 0.3244, 0.9606], ["O", 0.0161, 0.5299, 0.9634], ["O", 0.2632, 0.3227, 0.7692], ["Be", 0.6823, 0.3125, 0.7686], ["Be", 0.8611, 0.379, 0.8519], ["O", 0.1499, 0.9923, 0.6957], ["N", 0.8192, 0.1494, 0.9619], ["O", 0.8333, 0.4053, 0.7852], ["O", 0.0685, 0.9032, 0.8454], ["O", 0.31, 0.0045, 0.7442], ["O", 0.363, 0.1599, 0.965], ["La", 0.9839, 0.3452, 0.7313], ["O", 0.4606, 0.6774, 0.6976], ["N", 0.2775, 0.8222, 0.6994], ["Be", 0.332, 0.8794, 0.6657], ["N", 0.6346, 0.1435, 0.9121], ["Be", 0.2364, 0.9206, 0.7731], ["O", 0.2628, 0.484, 0.9073], ["Be", 0.8335, 0.374, 0.6639], ["O", 0.5098, 0.4886, 0.6465], ["N", 0.8216, 0.9972, 0.7488], ["N", 0.012, 0.1811, 0.6979], ["Be", 0.6852, 0.2951, 0.7165], ["N", 0.9977, 0.5044, 0.6504], ["Be", 0.0003, 0.8539, 0.95], ["O", 0.6763, 0.3213, 0.6482], ["Be", 0.2131, 0.9301, 0.8327], ["O", 0.1718, 0.491, 0.6974], ["O", 0.3522, 0.3773, 0.6944], ["Be", 0.8302, 0.8544, 0.7349], ["Be", 0.6224, 0.6076, 0.824], ["O", 0.4741, 0.2915, 0.9144], ["La", 0.7069, 0.9883, 0.8336], ["N", 0.524, 0.8301, 0.9104], ["N", 0.6384, 0.8279, 0.6506], ["O", 0.0434, 0.8998, 0.9121], ["Be", 0.4704, 0.5989, 0.7651], ["O", 0.2782, 0.0182, 0.8018], ["La", 0.4959, 0.9341, 0.7271], ["Be", 0.8529, 0.044, 0.7125], ["Be", 0.6655, 0.5703, 0.6627], ["Be", 0.6559, 0.0067, 0.6613], ["O", 0.6726, 0.4059, 0.7402], ["O", 0.8469, 0.6893, 0.9633], ["Be", 0.2464, 0.4966, 0.9428], ["O", 0.4968, 0.003, 0.9646], ["N", 0.9764, 0.9886, 0.9619], ["Be", 0.5091, 0.9756, 0.9159], ["Be", 0.2409, 0.9396, 0.7134], ["O", 0.813, 0.2178, 0.8616], ["Be", 0.9693, 0.2825, 0.9462], ["Be", 0.6735, 0.1728, 0.9488], ["Be", 0.7664, 0.1045, 0.7632], ["La", 0.1959, 0.1606, 0.9314], ["N", 0.6609, 0.819, 0.9624], ["N", 0.3532, 0.1776, 0.6509], ["Be", 0.1871, 0.3405, 0.6869], ["N", 0.1471, 0.3409, 0.6503], ["Be", 0.3085, 0.6154, 0.7149], ["La", 0.7716, 0.9122, 0.9124], ["Be", 0.1575, 0.5045, 0.817], ["Be", 0.3459, 0.9898, 0.9516], ["Be", 0.1957, 0.0276, 0.6611], ["Be", 0.236, 0.4514, 0.7683], ["Be", 0.4044, 0.6279, 0.8212], ["O", 0.8295, 0.1595, 0.6481], ["N", 0.1668, 0.8493, 0.9612], ["O", 0.8363, 0.3826, 0.6984], ["O", 0.7074, 0.1892, 0.7459], ["Be", 0.9339, 0.3481, 0.7987], ["O", 0.8634, 0.9299, 0.8648], ["La", 0.4035, 0.2632, 0.7358], ["O", 0.8615, 0.8911, 0.6994], ["N", 0.1402, 0.3365, 0.9582], ["Be", 0.9865, 0.2131, 0.6635], ["La", 0.4921, 0.5102, 0.9003], ["O", 0.1475, 0.7529, 0.7714], ["Be", 0.7379, 0.5425, 0.8524], ["O", 0.1868, 0.8621, 0.6475], ["La", 0.3087, 0.735, 0.8838], ["Be", 0.5116, 0.1669, 0.6652], ["O", 0.8246, 0.7114, 0.7437], ["La", 0.8515, 0.5123, 0.9246], ["O", 0.8774, 0.9315, 0.8067], ["La", 0.3722, 0.3285, 0.8143], ["O", 0.5281, 0.2406, 0.7866], ["O", 0.1426, 0.1469, 0.8794], ["La", 0.0021, 0.683, 0.6846], ["O", 0.9986, 0.4325, 0.8319], ["Be", 0.4727, 0.7148, 0.6642], ["O", 0.3222, 0.6562, 0.6474], ["Be", 0.9087, 0.8663, 0.8357], ["Be", 0.4831, 0.1499, 0.9085], ["O", 0.818, 0.6545, 0.6475], ["O", 0.8579, 0.1658, 0.7926], ["Be", 0.4506, 0.0803, 0.797], ["O", 0.4899, 0.7722, 0.8415], ["N", 0.3203, 0.6642, 0.9585], ["O", 0.5698, 0.486, 0.8501], ["O", 0.5269, 0.5412, 0.7403], ["O", 0.5041, 0.969, 0.7994], ["N", 0.5051, 0.5828, 0.7998], ["Be", 0.5278, 0.3358, 0.9496], ["Be", 0.7257, 0.8689, 0.6813], ["Be", 0.4988, 0.5512, 0.7058], ["N", 0.3485, 0.9794, 0.9139], ["La", 0.9047, 0.6477, 0.7852], ["Be", 0.1615, 0.681, 0.9501], ["O", 0.2644, 0.4645, 0.8368], ["N", 0.5273, 0.4948, 0.9587], ["O", 0.3106, 0.8777, 0.8451], ["Be", 0.17, 0.8591, 0.9194], ["O", 0.6988, 0.9938, 0.6949], ["O", 0.6543, 0.5686, 0.6955], ["Be", 0.8236, 0.9944, 0.9688], ["Be", 0.8899, 0.031, 0.7824], ["Be", 0.6812, 0.5599, 0.7308], ["O", 0.8119, 0.4724, 0.8679], ["O", 0.0929, 0.4292, 0.7827], ["O", 0.7167, 0.6723, 0.9151]]}, "structure_after_r2scan": {"lattice_angstrom": [[9.228, 5.328, 0.0], [-9.228, 5.328, 0.0], [0.0, 0.0, 44.812]], "sites_fractional": [["Si", 0.999, 0.5028, 0.6122], ["Si", 0.1713, 0.8388, 0.6101], ["Si", 0.006, 0.0031, 0.6127], ["Si", 0.1639, 0.3345, 0.6127], ["Si", 0.3324, 0.6662, 0.6102], ["Si", 0.3394, 0.1713, 0.6122], ["Si", 0.5019, 0.4987, 0.6094], ["Si", 0.6628, 0.8318, 0.6128], ["Si", 0.4988, 0.0006, 0.6126], ["Si", 0.6698, 0.3323, 0.611], ["Si", 0.8316, 0.6657, 0.6106], ["Si", 0.8335, 0.1662, 0.6106], ["C", 0.1669, 0.6687, 0.5976], ["C", 0.3359, 0.0036, 0.597], ["C", 0.1695, 0.1695, 0.5982], ["C", 0.3336, 0.4993, 0.5976], ["C", 0.4987, 0.8338, 0.5975], ["C", 0.5041, 0.3339, 0.5968], ["C", 0.6667, 0.6681, 0.5973], ["C", 0.8352, 0.9984, 0.5989], ["C", 0.6667, 0.1649, 0.5974], ["C", 0.8333, 0.5006, 0.5972], ["C", 0.0006, 0.8338, 0.5983], ["C", 0.9987, 0.3347, 0.5974], ["Si", 0.1666, 0.6669, 0.5553], ["Si", 0.3342, 0.0009, 0.5552], ["Si", 0.1671, 0.1673, 0.5559], ["Si", 0.333, 0.4994, 0.5553], ["Si", 0.4997, 0.8336, 0.5555], ["Si", 0.5006, 0.3328, 0.555], ["Si", 0.6665, 0.6671, 0.5552], ["Si", 0.8339, 0.9994, 0.5559], ["Si", 0.6664, 0.1661, 0.5553], ["Si", 0.8332, 0.4996, 0.5553], ["Si", 0.0, 0.8336, 0.5555], ["Si", 0.9995, 0.3334, 0.5555], ["C", 0.1667, 0.5, 0.5414], ["C", 0.3333, 0.8333, 0.5414], ["C", 0.1667, 1.0, 0.5414], ["C", 0.3333, 0.3333, 0.5414], ["C", 0.5, 0.6667, 0.5414], ["C", 0.5, 0.1667, 0.5414], ["C", 0.6667, 0.5, 0.5414], ["C", 0.8333, 0.8333, 0.5414], ["C", 0.6667, 1.0, 0.5414], ["C", 0.8333, 0.3333, 0.5414], ["C", 0.0, 0.6667, 0.5414], ["C", 0.0, 0.1667, 0.5414], ["Si", 0.1667, 0.5, 0.4992], ["Si", 0.3333, 0.8333, 0.4992], ["Si", 0.1667, 1.0, 0.4992], ["Si", 0.3333, 0.3333, 0.4992], ["Si", 0.5, 0.6667, 0.4992], ["Si", 0.5, 0.1667, 0.4992], ["Si", 0.6667, 0.5, 0.4992], ["Si", 0.8333, 0.8333, 0.4992], ["Si", 0.6667, 1.0, 0.4992], ["Si", 0.8333, 0.3333, 0.4992], ["Si", 0.0, 0.6667, 0.4992], ["Si", 0.0, 0.1667, 0.4992], ["C", 0.1667, 0.6667, 0.4851], ["C", 0.3333, 0.0, 0.4851], ["C", 0.1667, 0.1667, 0.4851], ["C", 0.3333, 0.5, 0.4851], ["C", 0.5, 0.8333, 0.4851], ["C", 0.5, 0.3333, 0.4851], ["C", 0.6667, 0.6667, 0.4851], ["C", 0.8333, 0.0, 0.4851], ["C", 0.6667, 0.1667, 0.4851], ["C", 0.8333, 0.5, 0.4851], ["C", 0.0, 0.8333, 0.4851], ["C", 0.0, 0.3333, 0.4851], ["Si", 0.1667, 0.6667, 0.443], ["Si", 0.3333, 0.0, 0.443], ["Si", 0.1667, 0.1667, 0.443], ["Si", 0.3333, 0.5, 0.443], ["Si", 0.5, 0.8333, 0.443], ["Si", 0.5, 0.3333, 0.443], ["Si", 0.6667, 0.6667, 0.443], ["Si", 0.8333, 0.0, 0.443], ["Si", 0.6667, 0.1667, 0.443], ["Si", 0.8333, 0.5, 0.443], ["Si", 0.0, 0.8333, 0.443], ["Si", 0.0, 0.3333, 0.443], ["C", 1.0, 0.5, 0.429], ["C", 0.1667, 0.8333, 0.429], ["C", 0.0, 0.0, 0.429], ["C", 0.1667, 0.3333, 0.429], ["C", 0.3333, 0.6667, 0.429], ["C", 0.3333, 0.1667, 0.429], ["C", 0.5, 0.5, 0.429], ["C", 0.6667, 0.8333, 0.429], ["C", 0.5, 1.0, 0.429], ["C", 0.6667, 0.3333, 0.429], ["C", 0.8333, 0.6667, 0.429], ["C", 0.8333, 0.1667, 0.429], ["Si", 1.0, 0.5, 0.3868], ["Si", 0.1667, 0.8333, 0.3868], ["Si", 0.0, 0.0, 0.3868], ["Si", 0.1667, 0.3333, 0.3868], ["Si", 0.3333, 0.6667, 0.3868], ["Si", 0.3333, 0.1667, 0.3868], ["Si", 0.5, 0.5, 0.3868], ["Si", 0.6667, 0.8333, 0.3868], ["Si", 0.5, 1.0, 0.3868], ["Si", 0.6667, 0.3333, 0.3868], ["Si", 0.8333, 0.6667, 0.3868], ["Si", 0.8333, 0.1667, 0.3868], ["C", 0.1667, 0.6667, 0.3727], ["C", 0.3333, 0.0, 0.3727], ["C", 0.1667, 0.1667, 0.3727], ["C", 0.3333, 0.5, 0.3727], ["C", 0.5, 0.8333, 0.3727], ["C", 0.5, 0.3333, 0.3727], ["C", 0.6667, 0.6667, 0.3727], ["C", 0.8333, 0.0, 0.3727], ["C", 0.6667, 0.1667, 0.3727], ["C", 0.8333, 0.5, 0.3727], ["C", 0.0, 0.8333, 0.3727], ["C", 0.0, 0.3333, 0.3727], ["H", 0.1667, 0.6667, 0.3488], ["H", 0.3333, 0.0, 0.3488], ["H", 0.1667, 0.1667, 0.3488], ["H", 0.3333, 0.5, 0.3488], ["H", 0.5, 0.8333, 0.3488], ["H", 0.5, 0.3333, 0.3488], ["H", 0.6667, 0.6667, 0.3488], ["H", 0.8333, 0.0, 0.3488], ["H", 0.6667, 0.1667, 0.3488], ["H", 0.8333, 0.5, 0.3488], ["H", 0.0, 0.8333, 0.3488], ["H", 0.0, 0.3333, 0.3488], ["Si", 0.0008, 0.5049, 0.0004], ["Si", 0.1658, 0.8363, 0.0001], ["Si", 0.9997, 0.9983, 0.0003], ["Si", 0.1605, 0.3336, 0.9971], ["Si", 0.3278, 0.6628, 0.9981], ["Si", 0.3396, 0.1661, 0.002], ["Si", 0.501, 0.4953, 0.9973], ["Si", 0.6555, 0.8204, 0.0012], ["Si", 0.4996, 0.9981, 0.0015], ["Si", 0.669, 0.3329, 0.9989], ["Si", 0.8354, 0.6689, 0.0011], ["Si", 0.8289, 0.1687, 0.0008], ["C", 0.1668, 0.6689, 0.0141], ["C", 0.3333, 0.9982, 0.0152], ["C", 0.168, 0.1679, 0.0123], ["C", 0.3322, 0.4974, 0.0118], ["C", 0.4949, 0.829, 0.0141], ["C", 0.5024, 0.3337, 0.0143], ["C", 0.665, 0.6614, 0.0145], ["C", 0.8293, 0.9974, 0.0137], ["C", 0.6644, 0.1658, 0.0149], ["C", 0.8335, 0.5012, 0.0138], ["C", 0.0, 0.834, 0.015], ["C", 0.9977, 0.3348, 0.0137], ["Si", 0.1671, 0.6672, 0.056], ["Si", 0.3332, 0.9993, 0.0567], ["Si", 0.1671, 0.1675, 0.0555], ["Si", 0.3331, 0.4992, 0.0549], ["Si", 0.4985, 0.832, 0.0562], ["Si", 0.5008, 0.334, 0.056], ["Si", 0.6659, 0.665, 0.0563], ["Si", 0.8322, 0.9992, 0.056], ["Si", 0.6662, 0.1668, 0.0565], ["Si", 0.8331, 0.5, 0.0561], ["Si", 0.0001, 0.8333, 0.0566], ["Si", 0.9998, 0.334, 0.0559], ["C", 0.1667, 0.5, 0.0701], ["C", 0.3333, 0.8333, 0.0701], ["C", 0.1667, 1.0, 0.0701], ["C", 0.3333, 0.3333, 0.0701], ["C", 0.5, 0.6667, 0.0701], ["C", 0.5, 0.1667, 0.0701], ["C", 0.6667, 0.5, 0.0701], ["C", 0.8333, 0.8333, 0.0701], ["C", 0.6667, 1.0, 0.0701], ["C", 0.8333, 0.3333, 0.0701], ["C", 0.0, 0.6667, 0.0701], ["C", 0.0, 0.1667, 0.0701], ["Si", 0.1667, 0.5, 0.1124], ["Si", 0.3333, 0.8333, 0.1124], ["Si", 0.1667, 1.0, 0.1124], ["Si", 0.3333, 0.3333, 0.1124], ["Si", 0.5, 0.6667, 0.1124], ["Si", 0.5, 0.1667, 0.1124], ["Si", 0.6667, 0.5, 0.1124], ["Si", 0.8333, 0.8333, 0.1124], ["Si", 0.6667, 1.0, 0.1124], ["Si", 0.8333, 0.3333, 0.1124], ["Si", 0.0, 0.6667, 0.1124], ["Si", 0.0, 0.1667, 0.1124], ["C", 0.1667, 0.6667, 0.1264], ["C", 0.3333, 0.0, 0.1264], ["C", 0.1667, 0.1667, 0.1264], ["C", 0.3333, 0.5, 0.1264], ["C", 0.5, 0.8333, 0.1264], ["C", 0.5, 0.3333, 0.1264], ["C", 0.6667, 0.6667, 0.1264], ["C", 0.8333, 0.0, 0.1264], ["C", 0.6667, 0.1667, 0.1264], ["C", 0.8333, 0.5, 0.1264], ["C", 0.0, 0.8333, 0.1264], ["C", 0.0, 0.3333, 0.1264], ["Si", 0.1667, 0.6667, 0.1686], ["Si", 0.3333, 0.0, 0.1686], ["Si", 0.1667, 0.1667, 0.1686], ["Si", 0.3333, 0.5, 0.1686], ["Si", 0.5, 0.8333, 0.1686], ["Si", 0.5, 0.3333, 0.1686], ["Si", 0.6667, 0.6667, 0.1686], ["Si", 0.8333, 0.0, 0.1686], ["Si", 0.6667, 0.1667, 0.1686], ["Si", 0.8333, 0.5, 0.1686], ["Si", 0.0, 0.8333, 0.1686], ["Si", 0.0, 0.3333, 0.1686], ["C", 1.0, 0.5, 0.1825], ["C", 0.1667, 0.8333, 0.1825], ["C", 0.0, 0.0, 0.1825], ["C", 0.1667, 0.3333, 0.1825], ["C", 0.3333, 0.6667, 0.1825], ["C", 0.3333, 0.1667, 0.1825], ["C", 0.5, 0.5, 0.1825], ["C", 0.6667, 0.8333, 0.1825], ["C", 0.5, 1.0, 0.1825], ["C", 0.6667, 0.3333, 0.1825], ["C", 0.8333, 0.6667, 0.1825], ["C", 0.8333, 0.1667, 0.1825], ["Si", 1.0, 0.5, 0.2247], ["Si", 0.1667, 0.8333, 0.2247], ["Si", 0.0, 0.0, 0.2247], ["Si", 0.1667, 0.3333, 0.2247], ["Si", 0.3333, 0.6667, 0.2247], ["Si", 0.3333, 0.1667, 0.2247], ["Si", 0.5, 0.5, 0.2247], ["Si", 0.6667, 0.8333, 0.2247], ["Si", 0.5, 1.0, 0.2247], ["Si", 0.6667, 0.3333, 0.2247], ["Si", 0.8333, 0.6667, 0.2247], ["Si", 0.8333, 0.1667, 0.2247], ["C", 0.1667, 0.6667, 0.2388], ["C", 0.3333, 0.0, 0.2388], ["C", 0.1667, 0.1667, 0.2388], ["C", 0.3333, 0.5, 0.2388], ["C", 0.5, 0.8333, 0.2388], ["C", 0.5, 0.3333, 0.2388], ["C", 0.6667, 0.6667, 0.2388], ["C", 0.8333, 0.0, 0.2388], ["C", 0.6667, 0.1667, 0.2388], ["C", 0.8333, 0.5, 0.2388], ["C", 0.0, 0.8333, 0.2388], ["C", 0.0, 0.3333, 0.2388], ["H", 0.1667, 0.6667, 0.2627], ["H", 0.3333, 0.0, 0.2627], ["H", 0.1667, 0.1667, 0.2627], ["H", 0.3333, 0.5, 0.2627], ["H", 0.5, 0.8333, 0.2627], ["H", 0.5, 0.3333, 0.2627], ["H", 0.6667, 0.6667, 0.2627], ["H", 0.8333, 0.0, 0.2627], ["H", 0.6667, 0.1667, 0.2627], ["H", 0.8333, 0.5, 0.2627], ["H", 0.0, 0.8333, 0.2627], ["H", 0.0, 0.3333, 0.2627], ["Be", 0.0461, 0.9709, 0.8769], ["Be", 0.1532, 0.5032, 0.6613], ["O", 0.5366, 0.1904, 0.7004], ["Be", 0.0196, 0.0252, 0.6876], ["N", 0.3275, 0.6216, 0.7518], ["N", 0.4997, 0.0058, 0.6517], ["Be", 0.3925, 0.8377, 0.8211], ["Be", 0.3905, 0.3399, 0.6632], ["O", 0.7943, 0.682, 0.8305], ["O", 0.9302, 0.3084, 0.9132], ["O", 0.1127, 0.6845, 0.9157], ["O", 0.0353, 0.0124, 0.6497], ["O", 0.2799, 0.6722, 0.8083], ["Be", 0.7797, 0.2187, 0.8958], ["Be", 0.6777, 0.6609, 0.9515], ["La", 0.0817, 0.3198, 0.8727], ["Be", 0.235, 0.6691, 0.7747], ["Be", 0.4906, 0.775, 0.9467], ["N", 0.672, 0.3233, 0.9608], ["O", 0.0145, 0.5291, 0.9637], ["O", 0.2654, 0.3292, 0.7696], ["Be", 0.6813, 0.3133, 0.7687], ["Be", 0.8602, 0.3803, 0.8514], ["O", 0.1492, 0.9923, 0.6957], ["N", 0.8169, 0.1469, 0.9622], ["O", 0.8299, 0.407, 0.7861], ["O", 0.0695, 0.9057, 0.8463], ["O", 0.3083, 0.007, 0.7443], ["O", 0.3646, 0.1611, 0.9652], ["La", 0.982, 0.3439, 0.7307], ["O", 0.4618, 0.6787, 0.6977], ["N", 0.2792, 0.825, 0.6995], ["Be", 0.3336, 0.8818, 0.6656], ["N", 0.6332, 0.1407, 0.9124], ["Be", 0.2321, 0.9208, 0.7727], ["O", 0.2588, 0.4841, 0.9073], ["Be", 0.8334, 0.3839, 0.6642], ["O", 0.5102, 0.489, 0.6466], ["N", 0.82, 0.9974, 0.7488], ["N", 0.0118, 0.1806, 0.6979], ["Be", 0.6844, 0.2992, 0.7164], ["N", 0.9982, 0.5075, 0.6507], ["Be", 0.9967, 0.8515, 0.9503], ["O", 0.6772, 0.324, 0.6482], ["Be", 0.2133, 0.9344, 0.8326], ["O", 0.1732, 0.4918, 0.6977], ["O", 0.3521, 0.3792, 0.6943], ["Be", 0.8306, 0.8554, 0.7349], ["Be", 0.6232, 0.6126, 0.8247], ["O", 0.4742, 0.2894, 0.9145], ["La", 0.7092, 0.9915, 0.8327], ["N", 0.5197, 0.8268, 0.9115], ["N", 0.6377, 0.8283, 0.6507], ["O", 0.0412, 0.8975, 0.9123], ["Be", 0.4723, 0.6021, 0.7651], ["O", 0.2736, 0.0178, 0.8013], ["La", 0.4936, 0.93, 0.7287], ["Be", 0.8506, 0.0428, 0.7123], ["Be", 0.6652, 0.5717, 0.6626], ["Be", 0.6562, 0.0078, 0.6614], ["O", 0.6722, 0.4081, 0.7405], ["O", 0.845, 0.6875, 0.9634], ["Be", 0.241, 0.4956, 0.9429], ["O", 0.4939, 0.9999, 0.9644], ["N", 0.9727, 0.9861, 0.962], ["Be", 0.5066, 0.9736, 0.9176], ["Be", 0.2424, 0.9425, 0.7134], ["O", 0.81, 0.2188, 0.8612], ["Be", 0.967, 0.278, 0.9464], ["Be", 0.6747, 0.1728, 0.9491], ["Be", 0.7675, 0.108, 0.763], ["La", 0.1917, 0.156, 0.9326], ["N", 0.6589, 0.8166, 0.9626], ["N", 0.3532, 0.1784, 0.651], ["Be", 0.1889, 0.3444, 0.6866], ["N", 0.1457, 0.3426, 0.6504], ["Be", 0.31, 0.6162, 0.7149], ["La", 0.7677, 0.9125, 0.9123], ["Be", 0.1584, 0.5081, 0.8171], ["Be", 0.3437, 0.9878, 0.9519], ["Be", 0.1964, 0.0286, 0.6609], ["Be", 0.238, 0.4571, 0.7681], ["Be", 0.4052, 0.6317, 0.8212], ["O", 0.8284, 0.1558, 0.6482], ["N", 0.1648, 0.8494, 0.9614], ["O", 0.8366, 0.3892, 0.6988], ["O", 0.7067, 0.1915, 0.7462], ["Be", 0.9349, 0.3528, 0.7984], ["O", 0.863, 0.9348, 0.8646], ["La", 0.4046, 0.2669, 0.7356], ["O", 0.8609, 0.8937, 0.6995], ["N", 0.1383, 0.3346, 0.9584], ["Be", 0.9852, 0.2127, 0.6633], ["La", 0.4884, 0.5068, 0.9011], ["O", 0.1446, 0.7524, 0.771], ["Be", 0.7398, 0.5482, 0.8532], ["O", 0.1879, 0.8645, 0.6475], ["La", 0.3088, 0.7393, 0.8839], ["Be", 0.5131, 0.1696, 0.6652], ["O", 0.8276, 0.7125, 0.7431], ["La", 0.8488, 0.5112, 0.9253], ["O", 0.8855, 0.9392, 0.8066], ["La", 0.3769, 0.3329, 0.8142], ["O", 0.5258, 0.2416, 0.7863], ["O", 0.1377, 0.1464, 0.8812], ["La", 0.0032, 0.6909, 0.6844], ["O", 0.9988, 0.4326, 0.8315], ["Be", 0.4722, 0.7159, 0.6642], ["O", 0.3214, 0.6571, 0.6477], ["Be", 0.9114, 0.8721, 0.836], ["Be", 0.4817, 0.1475, 0.9086], ["O", 0.8175, 0.6557, 0.6476], ["O", 0.8635, 0.1718, 0.7917], ["Be", 0.4459, 0.0799, 0.7958], ["O", 0.4927, 0.7783, 0.8408], ["N", 0.3173, 0.6624, 0.959], ["O", 0.5714, 0.4898, 0.8502], ["O", 0.5282, 0.5439, 0.7402], ["O", 0.499, 0.9679, 0.7971], ["N", 0.5082, 0.5885, 0.7999], ["Be", 0.5249, 0.3318, 0.95], ["Be", 0.7234, 0.8685, 0.6816], ["Be", 0.4996, 0.5535, 0.7058], ["N", 0.3462, 0.9779, 0.9143], ["La", 0.901, 0.6489, 0.786], ["Be", 0.1602, 0.6801, 0.9505], ["O", 0.2656, 0.4682, 0.8365], ["N", 0.5268, 0.4932, 0.9589], ["O", 0.3145, 0.8851, 0.8445], ["Be", 0.1675, 0.8574, 0.9197], ["O", 0.6966, 0.9937, 0.6954], ["O", 0.654, 0.5695, 0.6955], ["Be", 0.8203, 0.9917, 0.9687], ["Be", 0.8934, 0.0357, 0.782], ["Be", 0.6828, 0.5622, 0.7308], ["O", 0.8133, 0.4749, 0.8678], ["O", 0.0951, 0.4399, 0.7818], ["O", 0.7136, 0.6696, 0.9152]]}, "definitions": "The barrier for holes is the channel's valence edge less the insulator's, and that for electrons is the insulator's conduction edge less the channel's. By our own rule, the glass's valence edge passes over one filled level for every 20 anions, which in oxides usually puts it 0.2 to 0.7 eV under the highest, and with nitrogen can put it further. Its conduction edge passes over up to as many empty levels that are spread over fewer than ten atoms.", "run_times": ["r²SCAN and HSE06 on the channel's crystal (8 atoms): 8 s on 16 vCPUs (Intel Xeon).", "melt, quench and vibrations of the glass with PET-MAD, 6 runs (137 atoms): 2,754 to 4,425 s each on 4 vCPUs (AMD EPYC).", "r²SCAN relaxation of the glass in the DFT code, 6 runs (137 atoms): 261 to 776 s each on 16 vCPUs (Intel Xeon).", "levels of the glass in the DFT code, once with HSE06 and twice with dielectric-dependent PBE0, 6 runs (137 atoms): 295 to 473 s each on 16 vCPUs (Intel Xeon).", "melt and quench of the insulator on the channel with PET-MAD, 10 runs (306 atoms): 993 to 2,965 s each on 16 vCPUs (AMD EPYC, Intel Xeon).", "r²SCAN relaxation of the stack in the DFT code, 10 runs (402 atoms): 225 to 844 s each on 16 vCPUs (Intel Xeon)."]}